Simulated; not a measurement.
{"formula": "Ag3AsSe4", "space_group": "P-43m", "property": "optical response and colour of a metal", "method": {"name": "r²SCAN+rVV10", "program": "dft", "known_error": "In our tests on 21 metals, its reflectance near 633 nm missed the measured one by 4 percentage points in the median, but by 19 to 28 in copper, TiN and AuAl₂, and in an earlier test by 38 in VN."}, "notes": ["The spectrum is that of independent particles, without local fields or spin–orbit coupling. The free electrons' damping isn't calculated, but taken as 0.1 eV. The transitions between bands are smeared by 0.1 eV, and their lifetimes, which would smooth peaks and dips, are left out.", "A reflectance is a flat surface's at normal incidence, and the colour is that of its mirror reflection in daylight. They and ε are means over polarisations. The film is free-standing and has that mean ε, and the sunlight is AM1.5G. The sphere is far smaller than the wavelength, and a value for a range is a mean over photon energy.", "r²SCAN+rVV10 puts the filled d bands of Ag too high, so any transitions from them begin too low, in a true metal by some tenths of an eV.", "The lowest plasmon is taken as the first energy at which ε₁ rises through zero with an ε₂ under 2, or under 5 if that zero is sharp. The strongest peak of energy loss can lie far higher. Over 8 eV ε₁ often grazes zero, so the plasmon can be many eV wide, and another zero could have counted. Its energy hasn't been tested against measurement."], "values": {"unscreened_plasma_energy_of_free_electrons_eV": 1.61, "lowest_plasmon_eV": 14.15, "interband_onset_eV": null, "reflectance_percent": {"450 nm": 26, "550 nm": 28, "633 nm": 25, "650 nm": 25}, "permittivity_at_633_nm": {"ε1": 7.3, "ε2": 4.1}, "interband_ε2": {"0.5 eV": 11, "0.75 eV": 17, "1 eV": 8.2, "1.25 eV": 3.7, "1.5 eV": 2.8, "2 eV": 4.1, "3 eV": 7.4, "5 eV": 4.9}, "colour_CIELAB": {"L*": 59, "a*": -3, "b*": -1, "C*": 3}, "sunlight_absorbed_by_an_opaque_piece_percent": 72, "daylight_through_a_10_nm_film_percent": 57, "absorption_of_a_small_sphere_in_water_um2_per_um3": {"400 to 700 nm": 10, "700 to 1350 nm": 8.0}, "mean_interband_ε2_from_800_to_2500_nm": 8.6}, "structure": {"cell": {"a": 5.901}, "sites": [["Ag", "3c", 0, 0.5, 0.5], ["As", "1a", 0, 0, 0], ["Se", "4e", 0.2333, 0.2333, 0.2333]], "relaxed_in": "r²SCAN+rVV10", "starting_structure": "a calculated one from the Alexandria database"}, "ground_state": {"method": "r²SCAN+rVV10", "program": "dft", "energy_above_hull_meV_per_atom": 92, "magnetic_order": "none"}, "notes_on_the_results": {"notes": ["The mean ε₁ first rises through zero at 0.36 eV, but with an ε₂ of 14 that is too damped to count as a plasmon. The lowest zero that is sharp, or has little loss, is the plasmon at 14.15 eV.", "Up to 8 eV, the mean ε₂ of the transitions between bands has local peaks of 18 at 0.7 eV, 7.5 at 3.0 eV, 6.6 at 4.4 eV and 8.6 at 6.2 eV. It is already over 1 at 0.3 eV, the lowest energy that is looked at, so no onset is given. A clear window, in which it stays under 1 just above the plasmon, is looked for only where the plasmon lies under 5 eV.", "Between 0.5 and 5 eV, a small sphere of it in water absorbs with its most prominent peak at 1.08 eV, where its cross-section for each volume is 13 μm² per μm³ and ε is 0.61 + 6.2i. By 5 eV that cross-section has risen further, to 33. The sphere's plasmon needs ε₁ near −3.5 and a small ε₂.", "The remaining notes are on the crystal's structure and ground state.", "Another structure of this formula, one built by analogy with a form of Ag₃PSe₄, in space group Pmn2_1, lies 53 meV per atom below the crystal."]}, "run_times": {"this_property": ["r²SCAN+rVV10 single point with independent-particle optics (8 atoms, 500 k-points, 57 empty bands, k·p interpolation between the k-points): 8.6 min on 4 vCPUs (AMD EPYC)."]}}